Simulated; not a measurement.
{"formula": "PdSb2F12", "space_group": "P-1", "property": "lattice thermal conductivity", "of": {"temperature_K": 600}, "method": {"name": "the phonons' Boltzmann equation with three-phonon, four-phonon and isotope scattering, and wave-like tunnelling between branches, on forces from r²SCAN+rVV10", "program": "The DFT code, phono3py 4.13 and FourPhonon 1.3, with our own scripts for the force constants", "known_error": "In our tests near 300 K, some in PBEsol, crystals that were too anharmonic for this method or had imaginary modes came out at 0.3 to 4 times the measured value."}, "notes": ["The crystal is taken as perfectly ordered, and any mixing of its elements on one kind of site, as in a solid solution, would usually lower the conductivity, and greatly if their masses differ widely.", "Wavevectors q are in the reciprocal axes of the conventional cell.", "The values leave out spin–orbit coupling."], "caution": "Some of these results are doubtful; see the notes after them.", "structure": {"cell": {"a": 5.03, "b": 5.218, "c": 8.489, "alpha": 77.72, "beta": 87.86, "gamma": 70.39}, "sites": [["Pd", "1a", 0, 0, 0], ["Sb", "2i", 0.2307, 0.5333, 0.7255], ["F", "2i", 0.1476, 0.249, 0.2703], ["F", "2i", 0.1584, 0.2784, 0.6251], ["F", "2i", 0.1769, 0.295, 0.9353], ["F", "2i", 0.2924, 0.7576, 0.8764], ["F", "2i", 0.3139, 0.7619, 0.5463], ["F", "2i", 0.3881, 0.6767, 0.2255]], "relaxed_in": "r²SCAN+rVV10", "starting_structure": "a guess, made by putting other elements into another crystal's structure, and relaxing or resizing it with learned potentials"}, "values": {"conductivity_W_per_m_K": null}, "ground_state": {"method": "r²SCAN+rVV10", "program": "dft", "energy_above_hull_meV_per_atom": 49, "magnetic_order": "none"}, "notes_on_the_results": {"notes": ["The conductivity isn't settled, since at 600 K the calculated widths of its phonons are on average 12.2% of their frequencies, and we trust this perturbation theory only up to 8%. Without four-phonon scattering, whose calculated rates are unsure once they are so high, the mean width would be 5.8%. The fitted force constants give no imaginary phonon.", "Much of the heat would pass by tunnelling between modes, which this method overestimates in a crystal of weakly bound layers, chains or molecules. The solution itself came to 0.73 W/(m K), as a mean over directions. That and the figures below may be far off, and count as no values. In our tests, crystals that were too anharmonic mostly came out at 0.4 to 0.9 times their measured conductivities, but CuI at 4 times. The force constants were fitted to the forces in 142 randomly displaced supercells, with Born charges found by perturbation theory with r²SCAN.", "By direction, the solution came to 0.62 W/(m K) along a, 0.99 along b and 0.64 along c, and its principal values are 0.48, 0.73 and 0.99. The lowest lies 42° from the normal to b and c. The lowest isn't settled, since much of it is tunnelling between modes, which this method overestimates across weakly bound layers or chains. The middle principal value, 0.73, may be too high, since 68% of it is tunnelling between modes, which this method overestimates across weakly bound chains or molecules.", "The heat capacity is 2.85 MJ/(m³ K). In displacements as large as classical thermal motion's, the cubic forces are 24% of the harmonic ones. The strongest bonds set that figure, which says little of a loosely held atom. Over all the modes, most of which carry little heat, the phonons' widths are on average 12.2% of their frequencies, and would be 5.8% without four-phonon scattering. Four-phonon collisions make 35% of the scattering of those that carry the heat.", "Half of the heat is carried by phonons below 37 cm⁻¹, and nine tenths below 265, in a spectrum that reaches 713 and whose widest gap runs from 561 to 619. Half is carried by free paths of over 2.2 nm, in modes that hold 1.3% of the heat capacity. Half is carried by phonons that are faster than 1.6 km/s, and half by those that live longer than 1.2 ps. These medians follow whichever modes still carry the heat, so more scattering can raise them.", "By frequency, in steps of 50 cm⁻¹ from zero, the shares of the heat are 62, 16, 3, 4, 5, 2, 0, 0, 1 and 3%, with 3% above 500. By branch, counted from the lowest at each wavevector, the first 6 carry 22, 22, 25, 3, 3 and 1%, and the other 39 together 24%.", "These are the 8 modes with the largest shares of the heat on this mesh of 405 wavevectors, each with its number of equivalent wavevectors, its frequency, speed and lifetime, and their joint share: branch 3 at q = (0, 1/9, 0), ×2, 27 cm⁻¹, 3.5 km/s, 6.4 ps, 4.4%; branch 1 at q = (1/9, 0, 0), ×2, 11 cm⁻¹, 1.9 km/s, 11 ps, 2.3%; branch 3 at q = (1/9, 0, 0), ×2, 19 cm⁻¹, 2.3 km/s, 5.3 ps, 1.7%; branch 1 at q = (0, 1/9, 0), ×2, 10 cm⁻¹, 1.5 km/s, 13 ps, 1.6%; branch 3 at q = (0, 0, 1/5), ×2, 23 cm⁻¹, 2.8 km/s, 3.2 ps, 1.6%; branch 3 at q = (1/9, 1/9, 0), ×2, 24 cm⁻¹, 2.8 km/s, 3.2 ps, 1.4%; branch 3 at q = (1/9, −1/9, 0), ×2, 37 cm⁻¹, 3.0 km/s, 3.3 ps, 1.4%; branch 3 at q = (0, 1/9, 1/5), ×2, 33 cm⁻¹, 3.1 km/s, 2.5 ps, 1.4%. The modes nearest Γ also stand for the longer waves that the mesh misses, so their shares, and those of the lowest frequencies, depend on the mesh. The four-phonon rates are sampled at random, so the lifetime and share of a mode that is scattered mostly that way can be far off.", "It would be 33% higher without four-phonon scattering, the same with one isotope of each element, and the same by relaxation times, which treat every collision as resisting the flow. Tunnelling between modes gives 58% of it, or 0.43 W/(m K), which is left out of the shares of the heat above. Our own correction for the longest sound waves, which phono3py's mesh samples poorly, gives 5% of the conductivity. In grains of 100 nm, whose walls scatter every phonon, it is 0.72 W/(m K), or 99% as much. That includes 0.43 W/(m K) of tunnelling, which was calculated again with the walls' scattering added to the modes' widths. Of the heat in those grains, tunnelling aside, half is carried below 40 cm⁻¹ and nine tenths below 273, and the lowest three branches carry 67%. Tunnelling isn't calculated again for the mean values without four-phonon scattering and with one isotope of each element, but is held at 0.43 W/(m K).", "By the fitted force constants, the lowest optical mode at Γ is 67 cm⁻¹, with 57% of its kinetic energy on Sb and 43% on F; and the lowest mode of the waves that double the cell, at q = (0, 0, 1/2), is 25 cm⁻¹, moving the atoms mostly along b, with 40% of its kinetic energy on Sb, 38% on F and 22% on Pd. Under 40 cm⁻¹ the fit can be off by tens of cm⁻¹, and can hide a weak instability. A mode can be low because its atoms are heavy, so these shares needn't show which atom is held most loosely.", "At 600 K its phonons are strongly damped. Heat then also shifts their frequencies, which is left out, and can change the value by a third or more.", "A separate calculation of its harmonic spectrum, by frozen waves, found no imaginary mode at its own wavevectors.", "The remaining notes are on the crystal's structure and ground state.", "The crystal lies 49 meV per atom above another structure of this formula, one from our own calculations in space group R-3.", "In our tests on compounds of Rh, Ir, Pd, Pt or Au with oxygen or a halogen, so narrow a gap in r²SCAN+rVV10 was typically 45 to 65% narrower than HSE06's, which may itself be too wide."]}, "run_times": {"this_property": ["Drawing of randomly displaced supercells: 3 s on 4 vCPUs (AMD EPYC).", "r²SCAN+rVV10 single point, 146 runs: from 6 s (45 atoms, 2×2×2 k-mesh) to 42 s (75 atoms, 3×3×3 k-mesh) on 16 vCPUs (AMD EPYC), summing to 34 min.", "r²SCAN DFPT permittivity and Born charges with their ground state (15 atoms, 120 k-points, further k-points of its own for the field's response): 40 s on 16 vCPUs (AMD EPYC).", "phono3py and FourPhonon, phonon Boltzmann transport with three-phonon scattering and randomly sampled four-phonon processes, after a fit of force constants to given forces (15 atoms, 405 three-phonon q-points): 8.4 min on 16 vCPUs (AMD EPYC).", "Together these used 12 vCPU-hours."]}}